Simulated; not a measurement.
{"formula": "Sc4Co3Ag", "space_group": "P4/mmm", "property": "orbital make-up of the electronic states", "method": {"name": "r²SCAN, with Löwdin's projections of the states", "program": "our DFT code", "known_error": "In our tests on 61 crystals, our DFT code and VASP agreed within 0.05 eV on a centre and 1 point on a share nine times in ten, but another choice of orbitals often changes a share by 10 to 60% of itself, and typically moves a centre by 0.1 eV, or by 0.3 for an early metal's d and 0.7 for a metal's p."}, "notes": ["Our DFT code projects the states on free atoms' orbitals, made orthogonal by Löwdin's method, and our own script averages over energy, so counts and shares are approximate.", "A shell's centre is the mean energy of the middle 80% of its filled states, over all its element's atoms, and its marks are the means around their 10% and 90% points. Its count includes its share of the bonds, so a formally empty shell has one too.", "Energies are from the Fermi level, and states are counted down to −12 eV, or −17 for Sc 3d. A shell may have gaps between its marks, so its centre is a mean and needn't be a level. Weight in a distant band can pull a mark far out, and the centre too.", "Densities of states are of both spins, and are converged to about 5%, except beside narrow peaks and in dips. Those at the Fermi level are averaged over about 0.1 eV, so beside a steep edge they take in its tail.", "The rest of the states lies in shells that aren't named, such as most elements' outer s, or in no orbital, as between the atoms. Most metals' empty p shells aren't projected on, so their neighbours' counts and shares take in part of that weight.", "The d shell of Sc is wide enough to take in part of the neighbours' states, so its weight in the filled states and at the Fermi level can be too high.", "The remaining notes are on the crystal's structure and ground state.", "r²SCAN puts the magnetic metals Cr, Fe and Co too low in energy beside many of their compounds, so one that has been made can seem unstable, most of all where that element is among its competing phases.", "r²SCAN can give a metal moments that are too large, or that the real one lacks, and can choose the wrong order."], "values": {"filled_shells": {"Sc 3d": {"electrons_per_atom": 2.0, "centre_eV": -1.7, "lower_mark_eV": -3.6, "upper_mark_eV": -0.5}, "Co 3d": {"electrons_per_atom": 7.9, "centre_eV": -1.79, "lower_mark_eV": -2.9, "upper_mark_eV": -0.8}, "Ag 4d": {"electrons_per_atom": 9.8, "centre_eV": -5.27, "lower_mark_eV": -5.8, "upper_mark_eV": -4.5}}, "states_at_the_fermi_level_per_eV_per_atom": 0.39, "mean_states_per_eV_per_atom_in_ranges_from_the_fermi_level": {"−1.5 to 0 eV": 1.17, "−0.3 to 0 eV": 0.38, "0 to 0.3 eV": 0.4, "0 to 1.5 eV": 0.58}, "shares_at_the_fermi_level_percent": {"Sc 3d": 49, "Co 3d": 13, "Ag 4d": 1, "the rest": 37}, "states_at_the_fermi_level_per_eV_per_atom_of_its_element": {"Sc 3d": 0.38, "Co 3d": 0.14, "Ag 4d": 0.041}}, "structure": {"cell": {"a": 3.163, "c": 13.334}, "sites": [["Sc", "2g", 0, 0, 0.1167], ["Sc", "2g", 0, 0, 0.3496], ["Co", "1c", 0.5, 0.5, 0], ["Co", "2h", 0.5, 0.5, 0.239], ["Ag", "1d", 0.5, 0.5, 0.5]], "relaxed_in": "r²SCAN", "starting_structure": "a guess, made by putting other elements into another crystal's structure, and relaxing or resizing it with learned potentials"}, "ground_state": {"method": "r²SCAN", "program": "our DFT code", "energy_above_hull_meV_per_atom": 1, "magnetic_order": "antiferromagnetic"}, "notes_on_the_results": {"notes": ["Within 1.5 eV of the Fermi level the density of states, per eV and atom and averaged over about 0.1 eV, is highest (1.94) at −0.85 eV. It stays above half of that from −2.93 to −0.58 eV, which reaches beyond those 1.5 eV. Within 1.5 eV of the Fermi level it is lowest (0.37) at −0.10 eV."]}, "run_times": {"this_property": ["Our DFT code, r²SCAN single point with density of states (16 atoms, 363 k-points, 1,323-point k-mesh for the density of states, spin-polarised): 46 s on 16 vCPUs (AMD EPYC)."]}}